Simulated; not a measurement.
{"material": "amorphous SiO₂/largely crystalline HfO₂ with an oxide layer of 50% Sr and 50% V", "family": "dipole layers between amorphous silica and largely crystalline hafnia", "design": {"dopant": "V", "codopant": "Sr", "share": 50}, "added_cations_1e14_per_cm2": {"Sr": 3.63, "V": 3.63}, "method": "Learned potentials made this structure. NEP89 quenched the two films, and PET-MAD relaxed them, and then, with every mass set to 25 u, melted the middle of the stack at 5000 K, held it at 3200 K for 4.5 ps, cooled it to 1400 K in 9 ps and then to 100 K, and relaxed it. r²SCAN at 500 eV (PAW, Γ point, dipole correction) then relaxed it for up to 12 steps, towards 0.12 eV/Å. Atoms tagged 0 stayed where the potentials put them, and those tagged 2 moved as one body. The undoped stacks' and crystalline oxides' values were calculated beforehand in the DFT code, with the same PAW files. A threshold shift is the vacuum step of a blank, which is the same stack with a layer of HfO₂, less this stack's.", "check_against_measurements": "This method missed its check: for six elements, differences between mean shifts were 0.32 V off, where 0.25 was allowed and predicting no change gives 0.44. That supports a large change's direction, and not its size. The other quantities are unchecked. Measured with Sr alone, in other stacks: the most negative of five caps of unknown dose (Kirsch et al., Applied Physics Letters, 2008), whose shifts were 0.25 to 0.6 V in size (Sivasubramani et al., VLSI Symposium 2007). No measured shift was compared for V.", "limits": "There is no silicon channel, gate metal or fixed charge, and the layer was put at the interface by hand. The potentials have no explicit long-range electrostatics. PET-MAD's energies favour large dipoles more than r²SCAN's do, so it probably exaggerates differences between layers. The slab's free faces can set its gap. The melt's height is fixed by an assumed volume for each oxide, which the added thickness mostly repeats.", "note": "This is one small glass. Its step scatters from glass to glass by 0.6 to 1.2 V, depending on the layer, so only the mean of many is a prediction. A state's shares are as the DFT code divides it among the atoms, and another division would give other shares.", "zero_of_the_shifts": "The blank only adds HfO₂ to HfO₂, which should shift nothing, yet its vacuum step lies 0.26 ± 0.05 V from that of the stack with no layer, for an unknown cause. So the zero of these shifts is unsure by about that much, and those from the blank were mostly more negative than the measured ones.", "threshold_shift_of_all_cells_V": {"mean": -0.648, "standard_error": 0.08, "cells": 126, "mean_from_the_stack_with_no_layer": -0.387}, "r2SCAN": {"vacuum_step_hafnia_less_silica_eV": -0.786, "slab_gap_eV": 2.043, "highest_filled_state_shares": {"O": 0.94, "Si": 0.05, "Hf": 0.0, "Sr": 0.01, "V": 0.0}, "lowest_empty_state_shares": {"O": 0.27, "Si": 0.0, "Hf": 0.02, "Sr": 0.01, "V": 0.7}, "threshold_shift_V": -0.579, "largest_force_left_eV_per_angstrom": 0.349, "dopants": {"Sr": {"effective_coordination_number": 4.83, "oxygen_bond_angstrom": 2.459, "share_of_its_oxygens_on_Si": 0.42, "share_of_its_oxygens_on_Hf": 0.47}, "V": {"effective_coordination_number": 4.07, "oxygen_bond_angstrom": 1.743, "share_of_its_oxygens_on_Si": 0.06, "share_of_its_oxygens_on_Hf": 0.76}}, "Si_O_Si_bridges": 45, "oxygens_on_one_Si": 6, "O_O_bonds": 0}, "structure_from_the_learned_potentials": {"cell_angstrom": [10.5, 10.5, 30.0], "elements": "O O O O O Si Si O Si Si Si Si O O O O O O Si O O O Si O Si Si O Si Si O O O O O O Si O O O O Si O O O O Si Si Si O O O Si Si Si O O O O O O O Si O O O Si O O Si Si O O Hf O O O Hf Hf O O O O Hf O O Hf O O Hf O Hf O O O Hf O O O O O Hf Hf O O O O O O O Hf O O O O O O O Hf Hf Hf Hf O O O O O Hf O O Hf Hf O O Hf Hf O O Hf Hf O Hf Hf O O O O O Sr V O V O O V Sr Sr O V Sr O O O O O O O", "tags": "0001110111010010110000111011001110100011000101001010110000100111100011111221121121211121112222111222211222222112111211222111222222121121121112211111111111111111111111", "positions_angstrom": [[0.65, 7.372, 8.811], [7.923, 1.244, 9.04], [8.606, 9.774, 6.027], [5.911, 4.028, 12.898], [2.957, 10.439, 10.998], [7.945, 6.702, 10.14], [7.054, 9.508, 6.47], [6.886, 7.184, 11.226], [8.233, 2.806, 9.414], [7.29, 7.221, 12.845], [3.577, 5.791, 7.402], [2.962, 2.403, 14.517], [9.646, 9.429, 8.335], [1.666, 3.479, 5.475], [9.133, 7.789, 10.326], [0.365, 2.667, 7.573], [1.994, 3.534, 10.652], [0.76, 1.447, 11.46], [6.63, 6.561, 7.205], [2.725, 1.775, 7.097], [2.504, 6.864, 6.803], [7.392, 6.573, 8.65], [5.613, 0.775, 13.765], [6.712, 1.59, 12.867], [9.052, 4.877, 12.132], [6.426, 0.661, 8.777], [5.493, 0.366, 10.054], [0.474, 3.023, 11.07], [10.016, 9.482, 6.767], [9.395, 3.806, 5.702], [9.741, 2.911, 10.037], [8.63, 5.286, 10.588], [4.404, 1.726, 14.339], [0.58, 0.2, 6.584], [7.061, 3.073, 10.559], [1.262, 1.297, 7.586], [8.175, 3.65, 8.015], [7.003, 2.709, 5.776], [1.171, 7.881, 14.793], [8.555, 6.106, 13.021], [0.353, 3.848, 6.426], [1.536, 0.612, 9.015], [5.041, 6.431, 7.494], [4.238, 2.245, 11.294], [3.737, 4.37, 6.656], [1.446, 0.255, 10.574], [5.783, 1.675, 6.085], [3.136, 2.977, 6.091], [0.388, 9.871, 16.294], [4.432, 2.27, 5.358], [2.943, 7.487, 16.56], [7.929, 3.869, 6.429], [4.942, 5.298, 13.156], [4.416, 0.605, 11.218], [6.676, 9.743, 8.043], [6.801, 7.912, 6.3], [5.627, 1.62, 7.72], [6.175, 0.134, 5.643], [7.753, 8.528, 13.532], [0.434, 5.36, 7.043], [0.163, 8.031, 6.35], [10.248, 8.556, 9.52], [0.638, 9.336, 10.626], [8.437, 3.489, 12.659], [10.076, 7.534, 16.934], [0.928, 6.899, 7.256], [2.892, 5.455, 8.833], [7.207, 5.324, 6.318], [6.962, 3.019, 12.207], [3.261, 3.455, 11.708], [3.901, 4.985, 11.815], [5.852, 6.6, 13.35], [9.816, 5.471, 17.118], [1.464, 0.08, 22.629], [10.208, 8.185, 24.639], [9.36, 3.645, 18.015], [6.784, 7.876, 18.942], [3.211, 1.497, 23.112], [1.569, 8.277, 18.422], [10.117, 1.27, 21.051], [6.713, 0.127, 24.584], [1.676, 3.312, 19.713], [10.209, 6.745, 23.116], [8.692, 8.995, 19.078], [9.968, 3.958, 20.607], [8.496, 5.323, 20.535], [4.96, 7.86, 22.825], [10.228, 6.596, 20.991], [10.426, 2.314, 19.348], [2.972, 3.307, 15.842], [4.961, 9.333, 24.214], [8.472, 5.332, 22.63], [3.211, 0.128, 24.585], [8.458, 7.858, 22.828], [2.785, 5.353, 16.001], [1.353, 0.633, 19.259], [6.718, 1.225, 21.025], [6.707, 8.186, 24.642], [4.96, 2.611, 22.822], [6.712, 5.376, 24.584], [4.961, 4.083, 24.213], [1.267, 5.024, 20.479], [3.954, 5.353, 14.392], [10.214, 5.377, 24.589], [3.211, 5.378, 24.587], [3.212, 8.188, 24.64], [8.472, 0.08, 22.63], [1.463, 5.33, 22.63], [10.213, 0.126, 24.587], [10.294, 7.815, 19.267], [8.522, 6.41, 18.797], [8.461, 2.609, 22.827], [2.89, 9.116, 20.588], [0.126, 9.286, 20.705], [4.674, 8.666, 18.912], [1.46, 7.858, 22.829], [7.065, 4.029, 20.256], [3.323, 7.147, 18.708], [3.209, 6.748, 23.114], [6.708, 6.747, 23.116], [1.461, 9.333, 24.215], [8.436, 4.586, 15.879], [3.174, 1.032, 21.058], [6.826, 8.46, 17.137], [4.966, 0.084, 22.629], [10.213, 2.936, 24.637], [8.461, 9.332, 24.214], [6.709, 2.937, 24.638], [1.464, 2.608, 22.825], [1.463, 4.082, 24.214], [8.458, 10.442, 20.504], [3.213, 2.936, 24.639], [0.638, 5.844, 18.756], [5.216, 5.146, 20.458], [6.71, 1.499, 23.114], [8.451, 1.387, 19.075], [5.362, 6.304, 18.878], [8.464, 4.082, 24.214], [4.78, 10.192, 20.427], [6.642, 9.287, 20.474], [6.475, 2.297, 19.31], [10.212, 1.495, 23.113], [4.962, 5.333, 22.628], [4.778, 3.387, 19.765], [3.228, 5.257, 17.885], [1.695, 1.36, 14.653], [4.878, 10.404, 12.588], [8.316, 9.547, 15.559], [8.233, 3.063, 16.679], [3.169, 6.108, 20.61], [1.334, 0.839, 16.302], [6.204, 0.006, 14.987], [2.826, 0.419, 16.853], [1.135, 8.185, 16.362], [3.273, 2.5, 18.216], [1.944, 6.156, 10.672], [0.748, 2.05, 17.293], [1.654, 10.294, 20.696], [4.807, 9.536, 16.594], [5.121, 0.838, 18.837], [0.133, 4.398, 11.977], [2.591, 3.19, 13.146], [6.802, 6.506, 21.021], [0.838, 5.294, 15.925], [6.659, 2.852, 17.33], [8.73, 1.754, 15.846]]}, "structure_after_r2SCAN": {"cell_angstrom": [10.5, 10.5, 30.0], "elements": "O O O O O Si Si O Si Si Si Si O O O O O O Si O O O Si O Si Si O Si Si O O O O O O Si O O O O Si O O O O Si Si Si O O O Si Si Si O O O O O O O Si O O O Si O O Si Si O O Hf O O O Hf Hf O O O O Hf O O Hf O O Hf O Hf O O O Hf O O O O O Hf Hf O O O O O O O Hf O O O O O O O Hf Hf Hf Hf O O O O O Hf O O Hf Hf O O Hf Hf O O Hf Hf O Hf Hf O O O O O Sr V O V O O V Sr Sr O V Sr O O O O O O O", "tags": "0001110111010010110000111011001110100011000101001010110000100111100011111221121121211121112222111222211222222112111211222111222222121121121112211111111111111111111111", "positions_angstrom": [[0.65, 7.372, 8.811], [7.923, 1.244, 9.04], [8.606, 9.774, 6.027], [5.929, 3.881, 12.955], [2.938, 10.382, 10.992], [7.929, 6.655, 10.15], [7.054, 9.508, 6.47], [6.846, 7.08, 11.237], [8.225, 2.803, 9.422], [7.214, 7.079, 12.86], [3.577, 5.791, 7.402], [2.928, 2.111, 14.482], [9.646, 9.429, 8.335], [1.666, 3.479, 5.475], [9.105, 7.757, 10.322], [0.365, 2.667, 7.573], [1.992, 3.471, 10.659], [0.724, 1.402, 11.452], [6.63, 6.561, 7.205], [2.725, 1.775, 7.097], [2.504, 6.864, 6.803], [7.392, 6.573, 8.65], [5.624, 0.552, 13.77], [6.735, 1.44, 12.925], [9.025, 4.78, 12.126], [6.426, 0.661, 8.777], [5.48, 0.33, 10.029], [0.463, 2.981, 11.067], [10.016, 9.482, 6.767], [9.395, 3.806, 5.702], [9.744, 2.896, 10.016], [8.614, 5.234, 10.587], [4.398, 1.523, 14.254], [0.58, 0.2, 6.584], [7.062, 3.002, 10.597], [1.262, 1.297, 7.586], [8.175, 3.65, 8.015], [7.003, 2.709, 5.776], [1.334, 6.794, 15.149], [8.483, 5.972, 13.038], [0.353, 3.848, 6.426], [1.536, 0.612, 9.015], [5.041, 6.431, 7.494], [4.233, 2.15, 11.319], [3.737, 4.37, 6.656], [1.431, 0.226, 10.567], [5.783, 1.675, 6.085], [3.136, 2.977, 6.091], [0.468, 9.21, 16.067], [4.432, 2.27, 5.358], [3.013, 7.084, 16.762], [7.929, 3.869, 6.429], [4.917, 5.103, 13.256], [4.415, 0.517, 11.214], [6.676, 9.743, 8.043], [6.801, 7.912, 6.3], [5.627, 1.62, 7.72], [6.175, 0.134, 5.643], [7.683, 8.382, 13.547], [0.434, 5.36, 7.043], [0.163, 8.031, 6.35], [10.223, 8.531, 9.521], [0.607, 9.32, 10.624], [8.463, 3.365, 12.648], [10.023, 6.895, 17.032], [0.928, 6.899, 7.256], [2.892, 5.455, 8.833], [7.207, 5.324, 6.318], [6.972, 2.874, 12.256], [3.223, 3.324, 11.752], [3.871, 4.836, 11.915], [5.781, 6.45, 13.369], [9.702, 4.814, 17.188], [1.351, -0.726, 22.7], [10.096, 7.379, 24.71], [9.25, 2.942, 18.064], [6.713, 7.202, 18.955], [3.099, 0.69, 23.183], [1.416, 7.585, 18.446], [10.002, 0.491, 21.091], [6.6, -0.68, 24.655], [1.57, 2.587, 19.688], [10.097, 5.939, 23.186], [8.618, 8.316, 19.184], [9.87, 3.19, 20.66], [8.385, 4.572, 20.61], [4.847, 7.053, 22.896], [10.105, 5.823, 21.073], [10.323, 1.571, 19.403], [2.945, 2.969, 15.82], [4.848, 8.526, 24.285], [8.359, 4.525, 22.701], [3.098, -0.679, 24.656], [8.345, 7.051, 22.899], [2.593, 5.016, 15.999], [1.217, -0.145, 19.303], [6.559, 0.473, 21.07], [6.594, 7.379, 24.713], [4.848, 1.804, 22.893], [6.599, 4.569, 24.655], [4.848, 3.276, 24.284], [1.166, 4.279, 20.524], [3.97, 5.086, 14.517], [10.101, 4.57, 24.66], [3.098, 4.571, 24.658], [3.099, 7.381, 24.711], [8.359, -0.727, 22.701], [1.35, 4.523, 22.701], [10.1, -0.681, 24.658], [10.164, 7.08, 19.374], [8.388, 5.724, 18.886], [8.348, 1.802, 22.898], [2.852, 8.322, 20.514], [0.143, 8.471, 20.8], [4.693, 8.058, 18.894], [1.347, 7.052, 22.9], [6.937, 3.294, 20.345], [3.304, 6.583, 18.827], [3.096, 5.941, 23.185], [6.596, 5.94, 23.186], [1.348, 8.526, 24.286], [8.246, 3.966, 15.987], [3.042, 0.231, 21.122], [6.807, 7.851, 17.162], [4.853, -0.723, 22.7], [10.1, 2.129, 24.708], [8.348, 8.525, 24.285], [6.596, 2.13, 24.709], [1.351, 1.802, 22.896], [1.35, 3.275, 24.285], [8.302, 9.753, 20.578], [3.1, 2.13, 24.71], [0.47, 5.128, 18.848], [5.098, 4.453, 20.539], [6.597, 0.692, 23.185], [8.317, 0.685, 19.136], [5.25, 5.651, 18.971], [8.352, 3.275, 24.285], [4.705, 9.494, 20.459], [6.547, 8.545, 20.541], [6.339, 1.607, 19.371], [10.1, 0.688, 23.184], [4.849, 4.526, 22.699], [4.644, 2.73, 19.788], [3.034, 4.78, 17.888], [1.728, 0.987, 14.607], [4.926, 10.238, 12.522], [8.248, 9.154, 15.667], [8.1, 2.434, 16.752], [3.061, 5.377, 20.698], [1.331, 0.267, 16.178], [6.11, -0.277, 15.007], [2.818, -0.099, 16.764], [1.104, 7.606, 16.564], [3.206, 2.04, 18.096], [2.002, 6.108, 10.705], [0.67, 1.315, 17.286], [1.599, 9.525, 20.723], [4.793, 8.959, 16.582], [4.964, 0.193, 18.892], [0.121, 4.351, 11.976], [2.512, 2.961, 13.15], [6.707, 5.751, 21.102], [0.68, 4.428, 16.061], [6.531, 2.178, 17.411], [8.66, 1.162, 15.89]]}, "run_times": ["melt and quench of 2 cells with the learned potential PET-MAD, 64 runs (166 atoms): 2,007 to 5,670 s each on 4 vCPUs (AMD EPYC, Intel Xeon).", "r²SCAN relaxation, 128 runs (166 atoms): 115 to 1,144 s each on 16 vCPUs (AMD EPYC, Intel Xeon).", "HSE06 single point, 4 runs (166 atoms): 723 to 1,045 s each on 16 vCPUs (AMD EPYC, Intel Xeon)."]}